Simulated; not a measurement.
{"formula": "NiPt5Bi", "space_group": "P4/mmm", "property": "plasma frequency and Fermi velocity", "method": {"name": "r²SCAN", "program": "The DFT code and BoltzTraP2 26.3.1", "known_error": "In our tests on 28 metals, its plasma frequencies missed the measured ones by 13% in the median and were mostly too high, most of all in the magnets Fe and FeSn, at 1.7 and 2.6 times the measured."}, "notes": ["BoltzTraP2 interpolated the bands from 4730 irreducible k-points. The sums over the Fermi surface are at 300 K, without spin–orbit coupling, averaged over magnetic domains. The plasma frequency is Drude's, unscreened. All electrons are taken to have one mean free path λ, which isn't calculated. Correlations that make electrons heavier are left out.", "These are the figures of the magnetic order that is given, and can change much with that order.", "The remaining notes are on the crystal's structure and ground state.", "r²SCAN can give a metal moments that are too large, or that the real one lacks, and can choose the wrong order."], "caution": "The crystal's structure or ground state is in some doubt; see the notes after the results.", "structure": {"cell": {"a": 3.887, "c": 7.982}, "sites": [["Ni", "1a", 0, 0, 0], ["Pt", "1c", 0.5, 0.5, 0], ["Pt", "4i", 0, 0.5, 0.2398], ["Bi", "1d", 0.5, 0.5, 0.5]], "relaxed_in": "r²SCAN", "starting_structure": "a calculated one from the Alexandria database"}, "values": {"plasma_frequency_eV": 3.89, "rms_fermi_velocity_1e5_m_per_s": 3.98, "resistivity_times_mean_free_path_1e-16_ohm_m2": 14.5, "lowest_plasma_frequency_eV": 3.38, "highest_plasma_frequency_eV": 4.12, "resistivity_times_mean_free_path_along_best_axis_1e-16_ohm_m2": 13.1, "resistivity_times_mean_free_path_along_worst_axis_1e-16_ohm_m2": 18.4}, "ground_state": {"method": "r²SCAN", "program": "dft", "energy_above_hull_meV_per_atom": 71, "magnetic_order": "antiferromagnetic"}, "notes_on_the_results": {"notes": ["The plasma frequency is 4.12 eV in the ab plane and 3.38 along c, with a root mean square of 3.89. On their own k-mesh, these sums have 0.63 states per eV and atom at the Fermi level.", "The resistivity times λ is 13.1 × 10⁻¹⁶ Ω m² in the ab plane and 18.4 along c, with a harmonic mean of 14.5.", "The remaining notes are on the crystal's structure and ground state.", "In its magnetic order, a distortion strains the crystal by up to 0.5% and shifts atoms by up to 0.02 Å, which is averaged out in the structure that is given.", "The search for the ground state has two passes, and its times and messages cover both. That descent is used where it ends clearly lower. The competing phases had no such descent, so a magnetic one may have a lower state too, which would raise the crystal against it.", "The filling of the orbitals can lower the symmetry, and so split sites and k-points that would be equivalent. The space group, polarity and names of k-points here are those of the structure with any slight distortion averaged out. To within 0.01 Å, the relaxed atoms themselves have the space group C2/m."]}, "run_times": {"this_property": ["r²SCAN single point with band energies (14 atoms, 432 k-points, bands at 86 k-points, spin-polarised): 4.5 min on 4 vCPUs (Intel Xeon).", "r²SCAN single point with band energies, 25 runs (14 atoms, 432 k-points, spin-polarised): from 73 s (bands at 241 k-points) to 4.8 min (bands at 354 k-points) on 16 vCPUs (Intel Xeon), summing to 50 min.", "BoltzTraP2, band interpolation and Boltzmann transport, 4 runs (14 atoms, 24 bands): from 7 s (86 irreducible k-points) to 89 s (1,769 irreducible k-points) on 4 vCPUs, summing to 2.1 min.", "BoltzTraP2, band interpolation and Boltzmann transport (14 atoms, 24 bands, 4,730 irreducible k-points): 60 s on 32 vCPUs (AMD EPYC).", "Together these used 14 vCPU-hours."]}}